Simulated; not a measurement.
{"formula": "MgHfPd3", "space_group": "Cm", "property": "plasma frequency and Fermi velocity", "method": {"name": "r²SCAN", "program": "The DFT code and BoltzTraP2 26.3.1", "known_error": "In our tests on 28 metals, its plasma frequencies missed the measured ones by 13% in the median and were mostly too high, most of all in the magnets Fe and FeSn, at 1.7 and 2.6 times the measured."}, "notes": ["BoltzTraP2 interpolated the bands from 694 irreducible k-points. The sums over the Fermi surface are at 300 K, without spin–orbit coupling. The plasma frequency is Drude's, unscreened. All electrons are taken to have one mean free path λ, which isn't calculated. Correlations that make electrons heavier are left out."], "structure": {"cell": {"a": 9.037, "b": 3.844, "c": 6.321, "beta": 131.73}, "sites": [["Mg", "2a", 0, 0, 0], ["Hf", "2a", 0.1481, 0, 0.5781], ["Pd", "2a", 0.374, 0, 0.1695], ["Pd", "2a", 0.5671, 0, 0.7865], ["Pd", "2a", 0.7687, 0, 0.3991]], "relaxed_in": "r²SCAN", "starting_structure": "a calculated one from the Alexandria database"}, "values": {"plasma_frequency_eV": 4.46, "rms_fermi_velocity_1e5_m_per_s": 5.04, "resistivity_times_mean_free_path_1e-16_ohm_m2": 13.2, "lowest_plasma_frequency_eV": 4.24, "highest_plasma_frequency_eV": 4.61, "resistivity_times_mean_free_path_along_best_axis_1e-16_ohm_m2": 12.3, "resistivity_times_mean_free_path_along_worst_axis_1e-16_ohm_m2": 14.2}, "ground_state": {"method": "r²SCAN", "program": "dft", "energy_above_hull_meV_per_atom": 95, "magnetic_order": "none"}, "notes_on_the_results": {"notes": ["The plasma frequency is 4.61 eV at 15° from c, 4.54 along b and 4.24 at 15° from the normal to the bc plane, with a root mean square of 4.46. On their own k-mesh, these sums have 0.49 states per eV and atom at the Fermi level.", "The resistivity times λ is 12.3 × 10⁻¹⁶ Ω m² along b, 13.2 at 19° from c and 14.2 at 19° from the normal to the bc plane, with a harmonic mean of 13.2."]}, "run_times": {"this_property": ["r²SCAN single point with band energies, 2 runs (5 atoms, 560 k-points): 23 s (bands at 248 k-points) and 27 s (bands at 320 k-points) on 4 vCPUs (AMD EPYC).", "r²SCAN single point with band energies (5 atoms, 560 k-points, bands at 694 k-points): 14 s on 16 vCPUs (AMD EPYC).", "BoltzTraP2, band interpolation and Boltzmann transport, 2 runs (5 atoms, 4 bands): 6 s (248 irreducible k-points) and 7 s (694 irreducible k-points) on 4 vCPUs (Intel Xeon).", "Together these used 7.9 vCPU-minutes."]}}